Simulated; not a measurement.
{"formula": "Cs8Sb2Se", "space_group": "Immm", "property": "electric field gradients and quadrupole couplings", "method": {"name": "r²SCAN+rVV10", "program": "dft", "known_error": "In our tests on 74 crystals, 83 quadrupole couplings of various elements lay typically 10% from the measured ones, and within 25% four times in five, though small ones can be far off."}, "notes": ["The gradients are for atoms at rest. Vzz is the tensor's principal value of largest size. A coupling is the size of eQVzz/h, for the isotope's tabulated quadrupole moment Q (Stone, IAEA, INDC(NDS)-0833, 2021). A site's number counts its element's sites in the structure's order.", "Spin–orbit coupling is left out, which can move the gradients at and beside Sb. In our tests it moved some heavy elements' by next to nothing, and Bi's in Bi₂Se₃ by over half.", "The remaining notes are on the crystal's structure and ground state.", "Without spin–orbit coupling, a narrow gap in r²SCAN+rVV10 of a compound of Sb, Te, Hg or Tl can be too wide as well as too narrow."], "caution": "Some of these results are doubtful; see the notes after them.", "values": {"sites": {"Cs1": {"Vzz_1e21_V_per_m2": -1.45, "asymmetry": 0.36, "isotope": "133Cs", "quadrupole_coupling_size_MHz": 0.12, "highest_NQR_line_MHz": 0.025}, "Cs2": {"Vzz_1e21_V_per_m2": 6.08, "asymmetry": 0.51, "isotope": "133Cs", "quadrupole_coupling_size_MHz": 0.504, "highest_NQR_line_MHz": 0.105}, "Cs3": {"Vzz_1e21_V_per_m2": 3.6, "asymmetry": 0.8, "isotope": "133Cs", "quadrupole_coupling_size_MHz": 0.299, "highest_NQR_line_MHz": 0.06}, "Sb": {"Vzz_1e21_V_per_m2": -5.29, "asymmetry": 0.63, "Vzz_axis": "along a", "isotope": "121Sb", "quadrupole_coupling_size_MHz": 69.5, "highest_NQR_line_MHz": 19.6}, "Se": {"Vzz_1e21_V_per_m2": 6.48, "asymmetry": 0.05}}}, "structure": {"cell": {"a": 6.332, "b": 8.668, "c": 19.121}, "sites": [["Cs", "4g", 0, 0.2556, 0], ["Cs", "4i", 0, 0, 0.1905], ["Cs", "8l", 0, 0.2435, 0.356], ["Sb", "4j", 0.5, 0, 0.3213], ["Se", "2b", 0, 0.5, 0.5]], "relaxed_in": "r²SCAN+rVV10", "starting_structure": "a calculated one from the Alexandria database"}, "ground_state": {"method": "r²SCAN+rVV10", "program": "dft", "energy_above_hull_meV_per_atom": 14, "magnetic_order": "none"}, "notes_on_the_results": {"notes": ["By Löwdin's projections, Sb's p orbital along the axis of Vzz holds 1.30 electrons, and the two across it 1.29 each on average. These counts move charge from anions to cations, so they compare only between sites with like neighbours, and to about 0.03 electron. In our tests an imbalance of under 0.2 electron followed the gradient poorly.", "Where the asymmetry is near 1, Vzz's sign and axis say little."]}, "run_times": {"this_property": ["r²SCAN+rVV10 single point with electric field gradients (11 atoms, 72 k-points): 47 s on 4 vCPUs (Intel Xeon).", "r²SCAN+rVV10 single point (11 atoms, 72 k-points): 63 s on 4 vCPUs (Intel Xeon).", "Together these used 7.3 vCPU-minutes."]}}